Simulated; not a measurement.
{"formula": "Li2PHSe4", "space_group": "Pmn2_1", "property": "effective masses", "method": {"name": "r²SCAN without spin–orbit coupling or phonons, as the bare bands' conductivity masses, averaged over each edge's carriers at 300 K", "program": "The DFT code and BoltzTraP2 26.3.1", "known_error": "In our tests against HSE06 with spin–orbit coupling, r²SCAN's mean masses were 8% off for the electrons of 12 semiconductors and 13% off for the holes of nine, which were mostly too light."}, "notes": ["A carrier's mass is the harmonic mean over directions.", "The distance to the next band is the least at one k-point, among the states within 0.1 eV of the edge.", "Coordinates of k are in the reciprocal axes of the conventional cell.", "The remaining notes are on the crystal's structure and ground state.", "The gap in r²SCAN is typically 20 to 30% too narrow, by our tests."], "structure": {"cell": {"a": 8.789, "b": 6.661, "c": 6.483}, "sites": [["Li", "4b", 0.2366, 0.2037, 0], ["P", "2a", 0, 0.6841, 0.0296], ["H", "2a", 0, 0.4779, 0.6326], ["Se", "2a", 0, 0.3749, 0.1335], ["Se", "2a", 0, 0.6961, 0.6638], ["Se", "4b", 0.2128, 0.8311, 0.1106]], "relaxed_in": "r²SCAN", "starting_structure": "a calculated one from the Alexandria database"}, "values": {"electron_mass_mₑ": 0.74, "electron_masses_by_direction_mₑ": {"along c": 0.54, "along a": 0.71, "along b": 1.3}, "electron_density_of_states_mass_mₑ": 1.2, "effective_density_of_conduction_states_at_300_K_per_cm3": 3.3e+19, "conduction_bottom_at": "near k = (0, 0, 0.4)", "distance_to_the_next_conduction_band_eV": 0.0, "hole_mass_mₑ": 1.2, "hole_masses_by_direction_mₑ": {"along b": 0.74, "along a": 1.1, "along c": 2.9}, "hole_density_of_states_mass_mₑ": 1.2, "effective_density_of_valence_states_at_300_K_per_cm3": 3.5e+19, "valence_top_at": "zone-boundary point k = (0, 0.5, 0)", "distance_to_the_next_valence_band_eV": 0.25}, "ground_state": {"method": "r²SCAN", "program": "dft", "energy_above_hull_meV_per_atom": 65, "magnetic_order": "none"}, "run_times": {"this_property": ["r²SCAN single point with band energies, 6 runs (16 atoms, 24 k-points): from 14 s (bands at 36 k-points) to 31 s (bands at 320 k-points) on 16 vCPUs, summing to 2.3 min.", "r²SCAN single point with band energies (16 atoms, 24 k-points, bands at 1 k-point): 5 s on 4 vCPUs (AMD EPYC).", "BoltzTraP2, band interpolation and Boltzmann transport (16 atoms, 5 bands, 564 irreducible k-points): 10 s on 4 vCPUs (Intel Xeon).", "Together these used 38 vCPU-minutes."]}}